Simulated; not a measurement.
{"formula": "Sr2InO3F", "space_group": "P4/nmm", "property": "Bader charges", "method": {"name": "r²SCAN, with Bader's analysis of the density", "program": "our DFT code", "known_error": "In our tests on over 100 crystals, our DFT code's and VASP's mean charges of an element differed by 0.01 e in the median, and by about 0.3 e at most, in perchlorates, where our DFT code's match a calculation with all the electrons."}, "notes": ["Sites are numbered by element in the order of the structure's list, and are given only where an element's atoms differ by 0.05 e or more.", "A Bader charge is not an oxidation state: in a salt it's usually smaller, and in an alloy it also counts how the atoms share the space.", "Our own script averages the atoms' charges, and gives any maximum of the density on a bond between two like atoms of a non-metal or metalloid to those atoms.", "The remaining notes are on the crystal's structure and ground state.", "The gap in r²SCAN is typically 20 to 30% too narrow, by our tests."], "structure": {"origin_choice": 2, "cell": {"a": 4.101, "c": 13.103}, "sites": [["Sr", "2c", 0.25, 0.25, 0.1023], ["Sr", "2c", 0.25, 0.25, 0.3793], ["In", "2c", 0.25, 0.25, 0.7628], ["O", "2c", 0.25, 0.25, 0.9227], ["O", "4f", 0.75, 0.25, 0.2647], ["F", "2c", 0.25, 0.25, 0.5653]], "relaxed_in": "r²SCAN", "starting_structure": "a calculated one from the Open Quantum Materials Database"}, "values": {"mean_charges_e": {"Sr": 1.62, "In": 1.92, "O": -1.43, "F": -0.88}, "charges_of_unlike_sites_e": {"O1": -1.46, "O2": -1.41}, "mean_basin_volumes_Å3": {"Sr": 17.8, "In": 11.2, "O": 15.3, "F": 17.5}}, "ground_state": {"method": "r²SCAN", "program": "our DFT code", "energy_above_hull_meV_per_atom": 76, "magnetic_order": "none"}, "run_times": {"this_property": ["Our DFT code, r²SCAN single point with Bader charges (14 atoms, 243 k-points): 16 s on 4 vCPUs (AMD EPYC)."]}}